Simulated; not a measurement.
{"formula": "BiMn(AsO4)2", "space_group": "I-4m2", "property": "Bader charges", "method": {"name": "r²SCAN+U (U = 1.7 eV on Mn), with Bader's analysis of the density", "program": "our DFT code", "known_error": "In our tests on over 100 crystals, our DFT code's and VASP's mean charges of an element differed by 0.01 e in the median, and by about 0.3 e at most, in perchlorates, where our DFT code's match a calculation with all the electrons."}, "notes": ["A Bader charge is not an oxidation state: in a salt it's usually smaller, and in an alloy it also counts how the atoms share the space.", "Our own script averages the atoms' charges, and gives any maximum of the density on a bond between two like atoms of a non-metal or metalloid to those atoms.", "Electrons between the atoms, as in an electride, count as an atom's unless the density has a maximum there.", "The values leave out spin–orbit coupling.", "The remaining notes are on the crystal's structure and ground state.", "r²SCAN+U can choose the wrong magnetic order, or give one to a crystal that really has none."], "caution": "The crystal's structure or ground state is in some doubt; see the notes after the results.", "values": {"mean_charges_e": {"Bi": 2.33, "Mn": 1.72, "As": 2.79, "O": -1.2}, "mean_basin_volumes_Å3": {"Bi": 14.2, "Mn": 9.5, "As": 7.9, "O": 14.1}}, "structure": {"cell": {"a": 6.959, "c": 6.299}, "sites": [["Bi", "2a", 0, 0, 0], ["Mn", "2c", 0, 0.5, 0.25], ["As", "2b", 0, 0, 0.5], ["As", "2d", 0, 0.5, 0.75], ["O", "8i", 0.1856, 0, 0.6756], ["O", "8i", 0.3211, 0, 0.0685]], "relaxed_in": "r²SCAN+U (U = 1.7 eV on Mn)", "starting_structure": "a calculated one from the Alexandria database"}, "ground_state": {"method": "r²SCAN+U", "program": "our DFT code", "energy_above_hull_meV_per_atom": 146, "magnetic_order": "ferromagnetic", "kind_of_order_is_decided_in_this_method": false}, "notes_on_the_results": {"notes": ["The remaining notes are on the crystal's structure and ground state.", "The magnetic order is undecided, since the lowest states are too close to rank with confidence.", "The ground state's Fermi level lies about 0.5 eV below a gap of about 3.5 eV, with 1 hole between them for every 12 atoms.", "The crystal comes out as a metal with its U, which suits insulators: a U favours moments, and an order of charges or orbitals that would open a gap can be missed."]}, "run_times": {"this_property": ["Our DFT code, r²SCAN+U single point with Bader charges (12 atoms, 576 k-points, spin-polarised): 35 s on 16 vCPUs (AMD EPYC)."]}}